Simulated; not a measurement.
{"material": "amorphous HfO₂", "defect": "Si in place of Hf", "method": "These results are calculated by density functional theory, in the hybrid HSE06 unless a key names another functional. The film is modelled by 6 periodic cells, with no surface, which were chosen from 12 for a low energy and a wide gap. First the learned potential PET-MAD-S 1.6 quenched them from the melt at about 70 K/ps, with springs to keep hot anions from pairing. r²SCAN then aged each by keeping whichever of over 100 local disturbances lowered it, and r²SCAN+rVV10 relaxed it to zero stress. Plain r²SCAN then relaxed its atoms once more. Each site is a random Hf atom of a cell. The film only relaxes about the defect, and isn't melted or annealed with it, so an impurity that was there during growth may be bonded otherwise. Our plane-wave PAW DFT code relaxed each charge at fixed volume and spin, first in r²SCAN (500 eV) from distorted starts and from the neighbouring charges' structures, and then in HSE06 (450 eV) from the best of those, at Γ. Spin–orbit coupling and zero-point motion are left out. Charged cells have Kumagai and Oba's correction, and vertical levels that of Gake et al., both in our own code, with the film's dielectric constants from perturbation theory in r²SCAN, at Γ in one to three of its cells.", "known_error": "In our tests, mostly on vacancies, H and main-group guests in oxides and nitrides, a site's thermodynamic level in HSE06 moved by 0.05 eV in VASP at the same structures (root mean square), by 0.2 in a cell four times as large, and by 0.2 with 60% more starts, which moved a mean of six sites by 0.1. Most hardly moved, and a few by 1 eV or more. Those starts moved HSE06's vertical levels by 0.4 eV, and formation energies in both HSE06 and r²SCAN by 0.2, apart from two sites in Si₃N₄. Where we compared them, HSE06's gaps of such cells lay from about 1.5 eV under measured ones (SiO₂ and AlN) to about 1 over (Nb₂O₅), so whether a level near an edge is in a real film's gap isn't settled.", "check_against_measurements": "In HSE06, eleven vertical levels in amorphous oxides were 0.9 eV from measured absorption, photoemission and detrapping energies (root mean square), which misses our bar of 0.6, though an absorption also has the attraction that these leave out. The error in a change was 1.2 eV, against 2.1 for predicting none. HSE06's thermodynamic levels in two silicate glasses failed against redox potentials in melts: under 80% of pairs were in order, and changes were worse than predicting none. A melt compensates each charge and these cells don't, and the errors follow the defect's charge, by about 1 eV for each unit.", "definitions": "A level is the Fermi level at which two relaxed charges are equal in energy, whatever barrier lies between them. A vertical level keeps the atoms of its first charge, and has no attraction between electron and hole. Each method's edges are its own highest filled and lowest empty levels of the same cell with nothing added. They can be tail states, and they and the film's own traps can lie on the miscoordinated atoms that a fast quench leaves. U is the level at which a charge gains an electron less that at which it loses one. It is given only at sites where every carrier is on or beside the defect, and the spin on the Si changes in both steps with no bond between anions made or broken, so its mean needn't be the difference of the mean levels. A carrier counts as spread if under about half of it lies in a sphere of 15 atoms' volume. So small a cell can't hold a shallow, hydrogen-like state. A state with no unpaired electron is spin-restricted. Each method has its own state of each charge, which is the lowest that it found, except that one with a spread carrier has to be 0.7 eV lower to count, and one with a carrier trapped elsewhere 0.5 eV. Charges that weren't tried can be lower, as the film itself can trap further carriers. A bond is any contact within 0.45 Å of the covalent radii's sum that no third atom bridges at over 80°. Formation energies have the Fermi level at the method's own valence edge, and exchange atoms with Si and hcp Hf. They leave out what the glass itself gained, where undoing the defect shows a gain. If the Si held all the change, its formal valence would be the charge plus 4.", "charges_tried": ["+1", "0", "−1", "−2"], "sites": 6, "levels": [{"charges": "+1/0", "above_valence_edge_in_hse06_ev": {"mean": 0.94, "standard_deviation": 0.32, "sites": 6}, "below_conduction_edge_in_hse06_ev": {"mean": 4.67, "standard_deviation": 0.31, "sites": 6}, "above_valence_edge_by_site_in_hse06_ev": [1.41, 0.97, 0.99, 0.5, 1.12, 0.69], "above_valence_edge_where_all_carriers_are_on_or_beside_the_defect_in_hse06_ev": {"mean": 0.89, "standard_deviation": 0.4, "sites": 4}, "above_valence_edge_in_r2scan_ev": {"mean": 0.29, "standard_deviation": 0.29, "sites": 6}, "notes_on_hse06": ["At 4 of the 6 sites the spin changes on the atoms beside the Si, and hardly on the Si itself.", "At 2 of the 6 sites a carrier lies mainly on the film's atoms beyond the defect's first neighbours at charge +1, in a trap that the film has anyway or that the defect made."]}, {"charges": "0/−1", "above_valence_edge_in_hse06_ev": {"mean": 4.93, "standard_deviation": 0.29, "sites": 6}, "below_conduction_edge_in_hse06_ev": {"mean": 0.69, "standard_deviation": 0.23, "sites": 6}, "above_valence_edge_by_site_in_hse06_ev": [5.35, 4.65, 5.17, 4.63, 4.85, 4.93], "above_valence_edge_where_all_carriers_are_on_or_beside_the_defect_in_hse06_ev": {"mean": 5.0, "standard_deviation": 0.49, "sites": 2}, "above_valence_edge_in_r2scan_ev": {"mean": 4.16, "standard_deviation": 0.34, "sites": 6}, "notes_on_hse06": ["At 4 of the 6 sites a carrier lies mainly on the film's atoms beyond the defect's first neighbours at charge −1, in a trap that the film has anyway or that the defect made."]}, {"charges": "−1/−2", "above_valence_edge_in_hse06_ev": {"mean": 4.49, "standard_deviation": 0.48, "sites": 6}, "below_conduction_edge_in_hse06_ev": {"mean": 1.12, "standard_deviation": 0.4, "sites": 6}, "above_valence_edge_by_site_in_hse06_ev": [4.81, 3.72, 4.82, 4.82, 4.72, 4.08], "above_valence_edge_where_all_carriers_are_on_or_beside_the_defect_in_hse06_ev": {"mean": 4.26, "standard_deviation": 0.78, "sites": 2}, "above_valence_edge_in_r2scan_ev": {"mean": 3.65, "standard_deviation": 0.58, "sites": 6}, "notes_on_hse06": ["At 3 of the 6 sites a carrier lies mainly on the film's atoms beyond the defect's first neighbours at charge −1, in a trap that the film has anyway or that the defect made.", "At 1 of the 6 sites a carrier lies mainly on the film's atoms beyond the defect's first neighbours at charge −1 and −2, in a trap that the film has anyway or that the defect made."]}, {"charges": "0/−2", "above_valence_edge_in_hse06_ev": {"mean": 4.71, "standard_deviation": 0.33, "sites": 6}, "below_conduction_edge_in_hse06_ev": {"mean": 0.9, "standard_deviation": 0.25, "sites": 6}, "above_valence_edge_by_site_in_hse06_ev": [5.08, 4.18, 5.0, 4.72, 4.79, 4.5], "above_valence_edge_where_all_carriers_are_on_or_beside_the_defect_in_hse06_ev": {"mean": 4.71, "standard_deviation": 0.37, "sites": 5}, "above_valence_edge_in_r2scan_ev": {"mean": 3.9, "standard_deviation": 0.32, "sites": 6}, "notes_on_hse06": ["At 1 of the 6 sites a carrier lies mainly on the film's atoms beyond the defect's first neighbours at charge −2, in a trap that the film has anyway or that the defect made."]}], "vertical_levels": [{"from_charge": "+1", "to_charge": "0", "above_valence_edge_in_hse06_ev": {"mean": 2.72, "standard_deviation": 0.5, "sites": 4}, "below_conduction_edge_in_hse06_ev": {"mean": 2.83, "standard_deviation": 0.49, "sites": 4}, "above_valence_edge_by_site_in_hse06_ev": [3.39, 2.83, null, 2.33, null, 2.35], "notes_on_hse06": ["At 2 of the 6 sites there is no value, as a carrier lay away from the defect, the orbital nearest the gap wasn't the defect's, the changed state wasn't found on it, or a calculation failed. The mean leaves such sites out."]}, {"from_charge": "−1", "to_charge": "0", "above_valence_edge_in_hse06_ev": {"mean": 2.27, "standard_deviation": 0.56, "sites": 2}, "below_conduction_edge_in_hse06_ev": {"mean": 3.27, "standard_deviation": 0.42, "sites": 2}, "above_valence_edge_by_site_in_hse06_ev": [2.66, 1.87, null, null, null, null], "notes_on_hse06": ["At 4 of the 6 sites there is no value, as a carrier lay away from the defect, the orbital nearest the gap wasn't the defect's, the changed state wasn't found on it, or a calculation failed. The mean leaves such sites out."]}, {"from_charge": "−1", "to_charge": "−2", "above_valence_edge_in_hse06_ev": {"mean": 5.42, "sites": 1}, "below_conduction_edge_in_hse06_ev": {"mean": 0.01, "sites": 1}, "above_valence_edge_by_site_in_hse06_ev": [null, 5.42, null, null, null, null], "notes_on_hse06": ["At 5 of the 6 sites there is no value, as a carrier lay away from the defect, the orbital nearest the gap wasn't the defect's, the changed state wasn't found on it, or a calculation failed. The mean leaves such sites out."]}, {"from_charge": "−2", "to_charge": "−1", "above_valence_edge_in_hse06_ev": {"mean": 2.3, "standard_deviation": 0.5, "sites": 5}, "below_conduction_edge_in_hse06_ev": {"mean": 3.33, "standard_deviation": 0.52, "sites": 5}, "above_valence_edge_by_site_in_hse06_ev": [3.06, 2.1, 1.74, null, 2.48, 2.13], "notes_on_hse06": ["At 1 of the 6 sites there is no value, as a carrier lay away from the defect, the orbital nearest the gap wasn't the defect's, the changed state wasn't found on it, or a calculation failed. The mean leaves such sites out."]}], "u_by_charge_in_hse06_ev": {"−1": {"mean": -0.74, "standard_deviation": 0.28, "sites": 2}}, "states_in_hse06": [{"charge": "+1", "sites_by_where_its_carriers_lie": {"on or beside the defect": 4, "some trapped elsewhere in the film": 2}, "sites_where_it_is_the_lowest_of_the_charges_tried_somewhere_in_the_gap": 6, "sites_by_unpaired_electrons": {"1": 6}, "sites_by_element_with_most_spin": {"O": 6}, "the_guests_spin_and_bonds_are_of": "the 4 of these sites with no carrier elsewhere", "spin_on_the_added_Si_where_the_state_has_unpaired_electrons": {"mean": -0.01, "standard_deviation": 0.0, "sites": 4}, "bonds_of_the_added_Si": {"O": {"mean_number": 4.8, "mean_length_angstrom": 1.73}}, "formation_energy_in_r2scan_ev": {"mean": 3.15, "standard_deviation": 0.65, "sites": 6}}, {"charge": "0", "sites_where_it_is_the_lowest_of_the_charges_tried_somewhere_in_the_gap": 6, "sites_by_unpaired_electrons": {"0": 6}, "bonds_of_the_added_Si": {"O": {"mean_number": 4.7, "mean_length_angstrom": 1.72}}, "formation_energy_in_r2scan_ev": {"mean": 3.45, "standard_deviation": 0.67, "sites": 6}}, {"charge": "−1", "sites_by_where_its_carriers_lie": {"some trapped elsewhere in the film": 4, "on or beside the defect": 2}, "sites_where_it_is_the_lowest_of_the_charges_tried_somewhere_in_the_gap": 1, "sites_by_unpaired_electrons": {"1": 6}, "sites_by_element_with_most_spin": {"Hf": 4, "Si": 2}, "the_guests_spin_and_bonds_are_of": "the 2 of these sites with no carrier elsewhere", "spin_on_the_added_Si_where_the_state_has_unpaired_electrons": {"mean": 0.6, "standard_deviation": 0.0, "sites": 2}, "bonds_of_the_added_Si": {"O": {"mean_number": 3.0, "mean_length_angstrom": 1.68}}, "formation_energy_in_r2scan_ev": {"mean": 7.6, "standard_deviation": 0.74, "sites": 6}}, {"charge": "−2", "sites_by_where_its_carriers_lie": {"on or beside the defect": 5, "some trapped elsewhere in the film": 1}, "sites_where_it_is_the_lowest_of_the_charges_tried_somewhere_in_the_gap": 6, "sites_by_unpaired_electrons": {"0": 6}, "the_guests_spin_and_bonds_are_of": "the 5 of these sites with no carrier elsewhere", "bonds_of_the_added_Si": {"O": {"mean_number": 3.0, "mean_length_angstrom": 1.73}, "Hf": {"mean_number": 0.6, "mean_length_angstrom": 2.81}}, "formation_energy_in_r2scan_ev": {"mean": 11.25, "standard_deviation": 0.78, "sites": 6}}], "film": {"cells": 6, "atoms_in_a_cell": {"Hf": 36, "O": 72}, "atoms_of_all_its_cells_by_number_of_bonds_in_r2scan": {"Hf": {"5": 4, "6": 77, "7": 113, "8": 20, "9": 2}, "O": {"2": 9, "3": 265, "4": 152, "5": 6}}, "density_in_r2scan_rvv10_g_per_cm3": 9.64, "static_dielectric_constant_in_r2scan": 19.14, "electronic_dielectric_constant_in_r2scan": 4.52, "gap_in_hse06_ev": 5.62, "gap_in_r2scan_ev": 4.49, "cells_found_to_trap_one_hole_stably_with_nothing_added_in_hse06": "6 of 6", "level_of_that_hole_above_valence_edge_in_hse06_ev": {"mean": 1.0, "standard_deviation": 0.14, "sites": 6}, "cells_found_to_trap_one_electron_stably_with_nothing_added_in_hse06": "5 of 5", "level_of_that_electron_above_valence_edge_in_hse06_ev": {"mean": 5.04, "standard_deviation": 0.13, "sites": 5}}, "run_times": ["a batch of r²SCAN relaxations in our DFT code, 131 runs (108 atoms): 16 to 677 s each on 16 vCPUs (AMD EPYC, Intel Xeon).", "a batch of HSE06 relaxations in our DFT code, 40 runs (108 atoms): 57 to 1,519 s each on 16 vCPUs (AMD EPYC, Intel Xeon).", "a batch of HSE06 single points in our DFT code, 6 runs (108 atoms): 74 to 253 s each on 16 vCPUs (AMD EPYC)."]}